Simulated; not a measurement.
{"formula": "Ni2CuSb", "space_group": "Fm-3m", "property": "electron–phonon coupling and superconductivity", "method": {"name": "An attempt at harmonic phonons and their coupling to the electrons by linear response in r²SCAN, without spin–orbit coupling", "program": "dft", "known_error": "In our tests, several metals that have been made had an imaginary phonon in PBEsol, and of the 48 that didn't, three had one in r²SCAN."}, "values": {"electron_phonon_coupling_lambda": null, "superconducting_temperature_K": null}, "structure": {"cell": {"a": 5.924}, "sites": [["Ni", "8c", 0.25, 0.25, 0.25], ["Cu", "4a", 0, 0, 0], ["Sb", "4b", 0.5, 0.5, 0.5]], "relaxed_in": "r²SCAN", "starting_structure": "a calculated one from the Materials Project"}, "ground_state": {"method": "r²SCAN", "program": "dft", "energy_above_hull_meV_per_atom": 67, "magnetic_order": "none"}, "notes_on_the_results": {"notes": ["No value is given. In r²SCAN it has an imaginary harmonic phonon, of 3.8i meV at q = (0.67, 0.67, 0) in the reciprocal axes of the cell that is given. The crystal may distort, or be held by its atoms' own motion, or the functional may be wrong. A mode this small can also come from too few k-points. In that phonon, Ni has 63% of the atoms' mean square displacement, Sb 19% and Cu 18%. Of the mean square motion between Ni and its nearest neighbours (Cu and Sb), 1% is along the bonds and the rest across them."]}, "run_times": {"this_property": ["r²SCAN single point (4 atoms, 6×6×6 k-mesh): 5 s on 4 vCPUs (Intel Xeon).", "r²SCAN relaxation, 2 runs (4 atoms): 15 s (9×9×9 k-mesh, 4 steps) and 18 s (16×16×16 k-mesh, 5 steps) on 4 vCPUs (Intel Xeon).", "r²SCAN DFPT electron–phonon coupling with its ground state, Boltzmann resistivity and Eliashberg equations, stopped early after an imaginary phonon (4 atoms, 9×9×9 k-mesh, 3×3×3 q-mesh): 25 s on 16 vCPUs (AMD EPYC).", "Together these used 9.2 vCPU-minutes."]}}